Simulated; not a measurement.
{"formula": "LuCd", "space_group": "Pm-3m", "property": "electron–phonon coupling and superconductivity", "method": {"name": "Harmonic phonons and their coupling to the electrons by linear response in r²SCAN, without spin–orbit coupling, and then the isotropic Eliashberg equations, with an assumed μ* of 0.13, the conventional value (arXiv:cond-mat/9604124), which we take at the phonons' root mean square energy", "program": "dft", "known_error": "In our tests on 39 superconductors it gave 0.3 to 5.5 times the measured transition temperature, and typically 1.3 times, on 20 its λ was typically 1.5 times the value inferred from experiment, and a few metals that hardly superconduct, or don't, got transitions of up to 12 K."}, "notes": ["The mesh of phonons stands for a supercell 13 Å wide. The electrons' smearing of 0.4 eV, with which the phonons were calculated, can hide a weak charge-density wave. For the sums over the Fermi surface, the phonons and their coupling were interpolated onto a much denser mesh.", "A transition temperature of zero means that none was found down to 0.1 K."], "values": {"electron_phonon_coupling_lambda": 0.29, "lambda_by_the_element_that_moves": {"Lu": 0.15, "Cd": 0.14}, "three_lowest_branches_share_of_lambda_percent": 48, "most_strongly_coupled_share_of_the_zone_that_gives_half_of_lambda_percent": 38, "superconducting_temperature_K": 0.0, "superconducting_temperature_at_other_mu_star_K": {"0.10": 0, "0.16": 0}, "superconducting_temperature_anisotropic_K": 0.0, "sommerfeld_coefficient_with_phonon_enhancement_mJ_per_K2_per_mol_of_formula_units": 3.6, "states_of_both_spins_at_fermi_level_per_eV_per_atom": 0.59, "plasma_energy_eV": 5.1, "root_mean_square_fermi_speed_1e6_m_per_s": 0.64, "coupling_weighted_logarithmic_mean_phonon_energy_meV": 10, "coupling_weighted_root_mean_square_phonon_energy_meV": 12, "lambda_times_mean_square_phonon_energy_meV2": 38, "phonon_energy_below_which_half_of_lambda_lies_meV": 12, "highest_phonon_energy_meV": 16}, "structure": {"cell": {"a": 3.643}, "sites": [["Lu", "1a", 0, 0, 0], ["Cd", "1b", 0.5, 0.5, 0.5]], "relaxed_in": "r²SCAN", "starting_structure": "a calculated one from the Materials Project"}, "ground_state": {"method": "r²SCAN", "program": "dft", "energy_above_hull_meV_per_atom": 0, "magnetic_order": "none"}, "notes_on_the_results": {"notes": ["With an eighth of the points on the mesh for the Fermi surface, λ comes out within 1%. The full mesh's density of states is within 3% of the converged one. The phonons' own mesh wasn't refined."]}, "run_times": {"this_property": ["r²SCAN single point (2 atoms, 256 k-points): 3 s on 4 vCPUs (AMD EPYC).", "r²SCAN relaxation, 2 runs (2 atoms, 2 steps): 7 s (2,048 k-points) and 7 s (4,394 k-points) on 4 vCPUs.", "r²SCAN DFPT electron–phonon coupling with its ground state, Boltzmann resistivity and Eliashberg equations (2 atoms, 864 k-points, 32-point q-mesh, 16,384-point fine k- and q-mesh): 4.6 min on 16 vCPUs (Intel Xeon).", "Together these used 74 vCPU-minutes."]}}